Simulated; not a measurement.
{"formula": "Eu3Fe5O12", "space_group": "Ia-3d", "property": "the elastic constants, and the bulk, shear and Young's moduli", "method": {"name": "small strains, starting from the crystal as relaxed in revPBE", "program": "our DFT code", "run_in": "revPBE", "as_run": ["Our DFT code strained the relaxed crystal, in revPBE."], "in_general": "The cell is strained slightly along each independent direction, its atoms are relaxed, and the elastic constants are read from the stresses, in the ground state's own method and magnetic order. The moduli are Hill's means for a dense polycrystal at 0 K. They say how a perfect crystal gives at first, and nothing of when it yields or breaks. Our DFT code, VASP or ABINIT gives the forces and stresses, and our own scripts fit the constants to them. Outside our DFT code they also relax the atoms, and they correct VASP's stress for its cutoff.", "caveats": ["The ground state's runs didn't search the filling of the open d or f shell, so a state of lower energy, perhaps with a gap, may have been missed."]}, "notes": ["Our DFT code strained the relaxed crystal, in revPBE."], "structure": {"cell": {"a": 12.671}, "sites": [["Eu", "24c", 0.125, 0, 0.25], ["Fe", "16a", 0, 0, 0], ["Fe", "24d", 0.375, 0, 0.25], ["O", "96h", 0.0306, 0.0522, 0.6501]], "relaxed_in": "revPBE", "starting_structure": "a measured one from the Crystallography Open Database"}, "values": {"bulk_modulus_in_GPa": 120, "shear_modulus_in_GPa": 55, "Young's_modulus_in_GPa": 144}, "notes_on_the_results": {"notes": ["Elastic constants in GPa (atoms relaxed under strains of about 2%): C₁₁ = 194, C₁₂ = 82.9, C₄₄ = 55.0.", "A polycrystal, by Hill's mean: bulk modulus 120 GPa, shear modulus 55.2 GPa, Young's modulus 144 GPa, Poisson's ratio 0.30."]}, "run_times": {"this_calculation": ["Our DFT code, revPBE relaxation in a fixed cell for the elastic constants, 2 runs (80 atoms, 7×7×7 k-mesh, spin-polarised, 6 steps): 90 min to 2.5 h each on 32 vCPUs (AMD EPYC).", "Our DFT code, revPBE relaxation in a fixed cell for the elastic constants (80 atoms, 7×7×7 k-mesh, spin-polarised, 3 steps): 31 min on 16 vCPUs (AMD EPYC).", "Together these used 136 vCPU-hours."]}}